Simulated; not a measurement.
{"formula": "Zr2Ru3In", "space_group": "P4/mmm", "property": "electric field gradients and quadrupole couplings", "method": {"name": "r²SCAN", "program": "dft", "known_error": "In our tests on 74 crystals, 83 quadrupole couplings of various elements lay typically 10% from the measured ones, and within 25% four times in five, though small ones can be far off."}, "notes": ["The gradients are for atoms at rest. Vzz is the tensor's principal value of largest size. A coupling is the size of eQVzz/h, for the isotope's tabulated quadrupole moment Q (Stone, IAEA, INDC(NDS)-0833, 2021). A site's number counts its element's sites in the structure's order.", "Spin–orbit coupling is left out, which can move the gradients at and beside In. In our tests it moved some heavy elements' by next to nothing, and Bi's in Bi₂Se₃ by over half."], "caution": "Some of these results are doubtful; see the notes after them.", "values": {"sites": {"Zr": {"Vzz_1e21_V_per_m2": 1.25, "asymmetry": 0.0, "isotope": "91Zr", "quadrupole_coupling_size_MHz": 5.33, "highest_NQR_line_MHz": 1.6}, "Ru1": {"Vzz_1e21_V_per_m2": -0.6, "asymmetry": 0.0, "isotope": "101Ru", "quadrupole_coupling_size_MHz": 6.7, "highest_NQR_line_MHz": 2.01}, "Ru2": {"Vzz_1e21_V_per_m2": -4.6, "asymmetry": 0.0, "isotope": "101Ru", "quadrupole_coupling_size_MHz": 51.2, "highest_NQR_line_MHz": 15.3}, "In": {"Vzz_1e21_V_per_m2": -5.46, "asymmetry": 0.0, "Vzz_axis": "along c (towards a neighbouring Zr)", "isotope": "115In", "quadrupole_coupling_size_MHz": 102, "highest_NQR_line_MHz": 17.0}}}, "structure": {"cell": {"a": 3.256, "c": 9.627}, "sites": [["Zr", "2g", 0, 0, 0.1719], ["Ru", "1c", 0.5, 0.5, 0], ["Ru", "2h", 0.5, 0.5, 0.3306], ["In", "1b", 0, 0, 0.5]], "relaxed_in": "r²SCAN", "starting_structure": "a calculated one from the Alexandria database"}, "ground_state": {"method": "r²SCAN", "program": "dft", "energy_above_hull_meV_per_atom": 31, "magnetic_order": "none"}, "notes_on_the_results": {"notes": ["By Löwdin's projections, In's p orbital along the axis of Vzz holds 0.80 electrons, and the two across it 0.70 each on average. These counts move charge from anions to cations, so they compare only between sites with like neighbours, and to about 0.03 electron. In our tests an imbalance of under 0.2 electron followed the gradient poorly.", "At Zr, Ru1 and Ru2, a coarser mesh of k-points may change the gradient by up to a quarter, or by 0.04 × 10²¹ V/m² where it is small."]}, "run_times": {"this_property": ["r²SCAN single point with electric field gradients (6 atoms, 3,888 k-points): 12 s on 16 vCPUs (AMD EPYC).", "r²SCAN single point with electric field gradients (6 atoms, 1,800 k-points): 20 s on 4 vCPUs (AMD EPYC).", "r²SCAN single point (6 atoms, 864 k-points): 14 s on 4 vCPUs (AMD EPYC).", "Together these used 5.5 vCPU-minutes."]}}